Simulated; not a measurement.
{"fragment": "CHNH", "formula": "CH2N", "face": "MnP-type RhSi(011)", "about": "Part of a network of reactions for the thermal atomic layer deposition of RhSi on itself. The slab was cut from the crystal at rev-vdW-DF2's lattice (a = 5.570, b = 3.107, c = 6.393 Å), and is 7.0 Å thick, with its lowest 50% of atoms held and Si outermost. In rev-vdW-DF2 it had the lowest surface energy of 38 endings of 9 low-index faces that aren't polar, each in its smallest cell, at chemical potentials midway between those of the film's equilibria with its two neighbouring solids. In rev-vdW-DF2's tests of this slab with Cl, CO and an adatom, a finer k-mesh than the energies' moved an energy of adsorption by up to 0.02 eV (1.2%), and more held layers by 0.05 eV (3.8%), where the percentages are of those energies' mean size. The film is taken to be this form of the crystal, though it may grow in another, or be amorphous.", "method": "Plane-wave PAW DFT. rev-vdW-DF2 made the structures and vibrations, from starts that learned potentials proposed, and r²SCAN+rVV10, optB88-vdW and RPBE are single points on those structures. optB88-vdW is close kin to rev-vdW-DF2, so their agreement shows little, and RPBE has no dispersion, so it binds large fragments too weakly. A star marks what is adsorbed. Each fragment is alone in its cell on a clean face, where a film that grows is crowded and rough. Energies are electronic, with no zero-point energy unless they say so. The slab is Rh48Si48, with its lowest 48 atoms held, in a cell of 1.58 nm² by 22.5 Å, with a dipole correction. Its k-mesh is 2×2 shifted for structures and 2×2 shifted for energies, which are extrapolated from a Gaussian smearing of 0.2 eV. Each energy had a search for lower electronic states. rev-vdW-DF2's also tested for a magnet, and the other methods have spin only where it found one. Free molecules and solids were relaxed in rev-vdW-DF2 too, in cells and meshes of their own, and each method has one cutoff for them and the slab. Atoms count as bonded within 1.22 times the sum of their covalent radii plus 0.1 Å, and hollows of different stacking aren't told apart. Wavenumbers are with the slab held still, so by the reduced mass the stretch of a bond to one of its atoms is too low, by up to about half where that atom is much the lighter.", "search": "The learned potential PET-MAD relaxed 40 starts, which were made by docking it at random sites. It then tried 16 changes to the lowest. Another learned potential relaxed 96 more starts. DFT relaxed 5 of the proposed structures.", "known_errors": ["Against 9 binding energies of H, O and small molecules on Ru, Rh and Ir, derived from measurements, the mean absolute error was 0.33 eV (29% of the mean size) in rev-vdW-DF2, 0.49 (43%) in r²SCAN+rVV10, 0.33 (29%) in optB88-vdW and 0.29 (25%) in RPBE. In rev-vdW-DF2, all of them were too strong. RPBE's error is mostly that of NH₃ and two alkanes, which it binds too weakly or not at all. In rev-vdW-DF2, 7 differences between them of over 0.2 eV (0.61 on average) were 25% off, and 100% had the right sign. So rev-vdW-DF2 missed our pass mark (0.2 eV and 25%, with differences under 50% off and 85% right in sign). Trends between faces are barely tested. No measured case had a halogen, a precursor or a large ligand, or was on Mo or a compound.", "A random 75 early fragments were searched again, about three times as hard and from another seed. In rev-vdW-DF2 that found a state over 0.1 eV lower (3% of a mean formation energy) in 6 of them, by at most 0.8 eV. The larger ones among them had had about 50 to 65 starts on PET-MAD, where later ones have 112."], "formation_energy_eV": {"reaction": "CH4(g) + NH3(g) → CHNH* + 2.5 H2(g)", "rev-vdW-DF2": 1.27, "r²SCAN+rVV10": 1.43, "optB88-vdW": 1.26, "RPBE": 1.99, "range": "0.73 eV, 49% of their mean size (0.17 eV without RPBE)", "signs": "agree"}, "in_rev-vdW-DF2": {"bonded": "C to 1 Rh; N to 1 Si", "bonds_to_the_slab_Å": {"C1–Rh(s)": [2.0], "N3–Si(s)": [1.84]}, "own_bonds_Å": {"C1–H2": 1.1, "C1–N3": 1.32, "N3–H4": 1.02}, "bader_charge_e": -0.54, "bader_charges_e": {"C1": 0.43, "H2": 0.06, "N3": -1.44, "H4": 0.39}, "work_function_eV": {"clean": 4.84, "with_it": 4.36}, "d_band_centre_of_the_bonded_atoms_when_clean_eV": -2.06, "largest_move_of_a_slab_atom_Å": 0.2, "poses_and_their_eV_above_it_on_the_structures_mesh": [["C to 1 Rh; N to 1 Si", 0.0], ["C to 1 Rh; N to 1 Si", 0.05], ["C to 1 Rh and 1 Si; N to 1 Si", 0.07], ["C to 1 Rh and 1 Si; N to 1 Rh and 1 Si", 0.47], ["C to 1 Rh and 1 Si; N to 1 Si", 0.55]], "structure_Å": "C1 0.00 0.00 1.25; H2 0.84 0.14 1.95; N3 -1.11 -0.54 1.71; H4 -1.21 -0.88 2.67; Rh(s) -0.10 0.58 -0.66; Si(s) -2.13 -0.61 0.17"}, "run_times": ["a search for a fragment's poses with the learned potential PET-MAD (100 atoms): 139 s on 16 vCPUs (AMD EPYC).", "relaxations with a learned potential, and not DFT (100 atoms): 14 s on one shared H100.", "rev-vdW-DF2 relaxation of a slab, 6 runs (96 to 100 atoms): 34 to 305 s each on 16 vCPUs (AMD EPYC, Intel Xeon).", "rev-vdW-DF2 single point on a slab, with a search for lower electronic states, 3 runs (96 to 100 atoms): 20 to 243 s each on 16 vCPUs (AMD EPYC).", "r²SCAN+rVV10 single point on a slab, with a search for lower electronic states, 2 runs (96 to 100 atoms): 98 to 451 s each on 16 vCPUs (AMD EPYC, Intel Xeon).", "optB88-vdW single point on a slab, with a search for lower electronic states, 2 runs (96 to 100 atoms): 28 to 34 s each on 16 vCPUs (AMD EPYC).", "RPBE single point on a slab, with a search for lower electronic states, 2 runs (96 to 100 atoms): 19 to 93 s each on 16 vCPUs (AMD EPYC, Intel Xeon).", "rev-vdW-DF2 force constants of an adsorbate by finite differences in the DFT code (100 atoms): 1,608 s on 16 vCPUs (Intel Xeon)."]}